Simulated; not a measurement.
{"formula": "Sr3Ga2O6", "space_group": "I4/mmm", "property": "point defect", "of": {"defect": "Li on Sr's site", "site": ["Sr", "4e", 0, 0, 0.1816]}, "method": {"name": "HSE06 supercell at one k-point, with the atoms held where r²SCAN left them after a search in PBEsol, and corrected for its size", "program": "VASP 6.6.1, with our DFT code for the band gap and the permittivities, and pydefect 0.10.1 for the correction", "known_error": "Only two deep acceptors' levels were checked, which were 0.06 and 0.13 eV deeper than measured; it binds localised holes less deeply than our study in r²SCAN, by up to 2 eV in the widest gaps."}, "notes": ["Charges from +1 to −1 were calculated, in a supercell of 99 atoms whose images lie 11.6 Å apart. There, at one mean-value k-point, away from Γ, VASP relaxed eleven defect structures with PBEsol, and then, with r²SCAN, the best at each charge that the defect held. A relaxation stops, often at its first step in the second functional, once it is predicted to gain under 4 meV more in the first or 8 meV in the second, and that gain is counted. One that runs out of steps may have up to 50 meV left. The size correction (after Kumagai and Oba) uses a static permittivity of 11.2 to 17.3 by axis. Of two sites it is on the one that is lowest at a charge of −1, by 0.29 eV in PBEsol. Its other charges were started only there, and on another site its levels may differ.", "Only the nearest neighbours are listed, so longer bonds may be left out.", "The remaining notes are on the crystal's structure and ground state.", "The gap in r²SCAN is typically 20 to 30% too narrow, by our tests."], "caution": "Some of these results are doubtful; see the notes after them.", "values": {"host_band_gap_eV": 2.85, "stable_charges": [0, -1], "further_charges_may_be_stable": true, "transition_levels": [{"charges": "0/-1", "above_valence_band_eV": null, "below_conduction_band_eV": null}]}, "structure": {"cell": {"a": 3.851, "c": 20.169}, "sites": [["Sr", "2a", 0, 0, 0], ["Sr", "4e", 0, 0, 0.1816], ["Ga", "4e", 0, 0, 0.3962], ["O", "4e", 0, 0, 0.3037], ["O", "8g", 0, 0.5, 0.0845]], "relaxed_in": "r²SCAN", "starting_structure": "a calculated one from the Open Quantum Materials Database"}, "ground_state": {"method": "r²SCAN", "program": "our DFT code", "energy_above_hull_meV_per_atom": 16, "magnetic_order": "none"}, "notes_on_the_results": {"notes": ["VASP then ran HSE06 on two of the defect's structures and on the perfect cell, with the atoms held. Those are the states that were stable in r²SCAN or might become so, and the hybrid hasn't tested any other charge. The valence-band top is the perfect cell's highest level, moved by r²SCAN's step from its k-point to the true top, and the gap of 2.8 eV is HSE06's by our DFT code.", "As the Fermi level rises through the gap, the defect's charge goes from 0 to −1. (0/−1) isn't settled: at a charge of 0, the study in r²SCAN, with self-interaction taken out, traps its hole, and the hybrid binds it less than that study does, and by under 0.6 eV if at all, on a structure from that study. It isn't known whether the defect can turn positive.", "Counting from the valence-band top, the study from r²SCAN's energies, in the same gap, has (0/−1) at 0.67 eV. That study's energy at a charge of 0 isn't plain r²SCAN's, whose self-interaction tends to spread a carrier. The trapped hole's energy is taken from its orbital, as calculated in the same structure without that carrier.", "At a charge of −1, it has 3 O at 1.93 to 2.18 Å, where Sr had 9 O at 2.46 to 2.75 Å (of which 6 O are now 2.98 to 3.73 Å away), and lies 0.9 Å off the site.", "With self-interaction taken out, the study in r²SCAN traps a hole 0.67 eV from the valence-band top, at a charge of 0. Methods can differ by half an eV or more on such a carrier, even on one structure.", "These further numbers aren't settled. A state at a charge of 0 isn't counted, since a carrier is bound less than in r²SCAN with its self-interaction taken out. If it is counted, then by HSE06's own states, at 0 and −1, (0/−1) lies 0.29 eV above the valence-band top.", "No starting structure put a second hole into the first one's distortion, so a state with two may lie lower than any here, which would deepen its level or add one.", "HSE06 often makes so wide a gap too narrow, by a few tenths of an eV or, in the widest, by over 2 eV, so levels may lie further from one edge or both than is given, and one just inside the true gap may be missed."]}, "run_times": {"this_property": ["Our DFT code, r²SCAN single point (11 atoms, 72 k-points): 7 s on 4 vCPUs (AMD EPYC).", "Our DFT code, HSE06 single point with band energies (11 atoms, 72 k-points, bands at 1 k-point): 27 s on 16 vCPUs (AMD EPYC).", "Our DFT code, r²SCAN single point with band energies (11 atoms, 144 k-points, bands at 4 k-points): 6 s on 4 vCPUs (AMD EPYC).", "Our DFT code, r²SCAN DFPT Γ-point phonons, permittivity and Born charges with their ground state (11 atoms, 100 k-points, further k-points of its own for the field's response): 22 s on 16 vCPUs (AMD EPYC).", "pydefect, finite-size charge corrections, 24 runs: 2 to 4 s each on 4 vCPUs, summing to 60 s.", "Its runs, timed or not, include those on the perfect crystal, and the semilocal search for the defect's structures."]}}